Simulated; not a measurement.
{"formula": "Cs4Ca3PuCl12", "space_group": "Im-3m", "property": "band gap", "method": {"name": "HSE06, without phonons or spin–orbit coupling", "program": "dft", "known_error": "We have no test on such magnets, and in our tests on four magnetic dioxides of actinides HSE06 missed the measured gap by 0.3 eV on average."}, "notes": ["Whether the gap is direct is left open, since the calculated cell is nearly 4 copies of a smaller one, whose bands it folds together.", "Spin–orbit coupling, which is left out, splits the 5f bands of plutonium, and may change this gap markedly.", "HSE06 with spin–orbit coupling isn't set up here for magnets.", "The remaining notes are on the crystal's structure and ground state.", "A partly filled 5f shell has several states in r²SCAN, and a calculation can end in one that is up to 0.1 eV per atom above the lowest, with another gap and another ranking of the magnetic orders. In our tests, r²SCAN put plutonium's dihalides, Pu₂Cl₅ and Pu₂Br₅ 50 to 150 meV per atom below mixtures of the metal and the trihalide. That is doubtful, since a study of the phase diagram of Pu and PuCl₃ found no lower chloride (Los Alamos report LADC-5728).", "r²SCAN puts the filled 5f levels of plutonium too high and the empty ones too low, so the real gap may be much wider than r²SCAN's, as it was by 1.5 to 2 eV in our tests of three dioxides.", "The ground state's two gaps alone don't show whether spin–orbit coupling has inverted the bands.", "r²SCAN+rVV10 can choose the wrong magnetic order, or give one to a crystal that really has none."], "caution": "The crystal's structure or ground state is in some doubt; see the notes after the results.", "values": {"band_gap_eV": 1.74, "gap_type": null, "least_direct_gap_eV": null, "band_gap_with_spin_orbit_eV": null}, "structure": {"cell": {"a": 10.848}, "sites": [["Cs", "8c", 0.25, 0.25, 0.25], ["Ca", "6b", 0, 0.5, 0.5], ["Pu", "2a", 0, 0, 0], ["Cl", "12d", 0.25, 0, 0.5], ["Cl", "12e", 0.2559, 0, 0]], "relaxed_in": "r²SCAN+rVV10", "starting_structure": "a calculated one from the Alexandria database"}, "ground_state": {"method": "r²SCAN+rVV10", "program": "dft", "energy_above_hull_meV_per_atom": 17, "band_gap_eV": 0.59, "band_gap_with_spin_orbit_eV": 0.24, "magnetic_order": "ferromagnetic", "kind_of_order_is_decided_in_this_method": false}, "notes_on_the_results": {"notes": ["The remaining notes are on the crystal's structure and ground state.", "The ground state's moments on plutonium are the spins alone, without the orbital moments that spin–orbit coupling brings. The real moments on plutonium, and their order, may be quite different, or they may vanish.", "The magnetic order is undecided, since the lowest states are too close to rank with confidence.", "The gap depends on the order: in r²SCAN+rVV10 and on the same k-points, another state, with opposed spins and no net moment, has a gap that is 0.08 eV wider.", "A distortion to a lower symmetry shifts atoms by up to 0.02 Å, which is averaged out in the structure that is given."]}, "run_times": {"this_property": ["HSE06 single point with band energies (20 atoms, 3×3×3 k-mesh, bands at 4 k-points, spin-polarised): 12 min on 16 vCPUs (Intel Xeon).", "HSE06 single point with band energies (20 atoms, 3×3×3 k-mesh, bands at 4 k-points, spin-polarised): 7.2 min on 32 vCPUs (Intel Xeon).", "PBEsol+U single point, 2 runs (20 atoms, 4 k-points, spin-polarised): 14 to 31 s each on 4 vCPUs.", "PBEsol+U search for the lowest filling of the orbitals (20 atoms, 4 k-points, spin-polarised, light settings): 65 s on 4 vCPUs (Intel Xeon).", "Together these used 7.1 vCPU-hours."]}}